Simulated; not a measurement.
{"formula": "MgZr2Rh4Zn", "space_group": "R-3m", "property": "electric field gradients and quadrupole couplings", "method": {"name": "r²SCAN", "program": "dft", "known_error": "In our tests on 74 crystals, 83 quadrupole couplings of various elements lay typically 10% from the measured ones, and within 25% four times in five, though small ones can be far off."}, "notes": ["The gradients are for atoms at rest. Vzz is the tensor's principal value of largest size. A coupling is the size of eQVzz/h, for the isotope's tabulated quadrupole moment Q (Stone, IAEA, INDC(NDS)-0833, 2021). A site's number counts its element's sites in the structure's order."], "caution": "Some of these results are doubtful; see the notes after them.", "structure": {"cell": {"a": 4.463, "c": 21.871}, "sites": [["Mg", "3a", 0, 0, 0], ["Zr", "6c", 0, 0, 0.2482], ["Rh", "6c", 0, 0, 0.1252], ["Rh", "6c", 0, 0, 0.3753], ["Zn", "3b", 0, 0, 0.5]], "relaxed_in": "r²SCAN", "starting_structure": "a calculated one from the Alexandria database"}, "values": {"sites": {"Mg": {"Vzz_1e21_V_per_m2": 0.01}, "Zr": {"Vzz_1e21_V_per_m2": 0.1, "asymmetry": 0.0, "isotope": "91Zr", "quadrupole_coupling_size_MHz": 0.437, "highest_NQR_line_MHz": 0.131}, "Rh1": {"Vzz_1e21_V_per_m2": 1.3, "asymmetry": 0.0}, "Rh2": {"Vzz_1e21_V_per_m2": -1.17, "asymmetry": 0.0}, "Zn": {"Vzz_1e21_V_per_m2": -0.07, "asymmetry": 0.0, "Vzz_axis": "along c (towards a neighbouring Rh)", "isotope": "67Zn", "quadrupole_coupling_size_MHz": 0.21, "highest_NQR_line_MHz": 0.063}}}, "ground_state": {"method": "r²SCAN", "program": "dft", "energy_above_hull_meV_per_atom": 3, "magnetic_order": "none"}, "notes_on_the_results": {"notes": ["At Mg, Zr, Rh1 and Rh2, a coarser mesh of k-points may change the gradient by up to a quarter, or by 0.04 × 10²¹ V/m² where it is small.", "At Mg the asymmetry comes out as 0.00, and 25Mg's coupling and highest NQR line as 0.053 and 0.016 MHz. Only Vzz is given as a value, and it shows only that the gradient is near zero, since in a metal so small a one may be mostly the k-mesh's noise."]}, "run_times": {"this_property": ["r²SCAN single point with electric field gradients (8 atoms, 2,916 k-points): 15 s on 16 vCPUs (AMD EPYC).", "r²SCAN single point with electric field gradients (8 atoms, 1,372 k-points): 26 s on 4 vCPUs (AMD EPYC).", "Together these used 5.7 vCPU-minutes."]}}